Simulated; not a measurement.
{"formula": "Sc2PtSi2", "space_group": "C2/m", "property": "magnetic ground state among collinear orders", "method": {"name": "r²SCAN", "program": "dft", "known_error": "On metals with no moment on V to Ni or in an f shell in our tests, it told rightly whether a magnet has a net moment or is an antiferromagnet in 4 of 7, gave moments to 7 of 18 that have no magnetic order, and made weak magnets' moments several times too large. Its competing phases and elements may have used any of our builds. Put on one zero, their energies agreed within 0.13 meV per atom in nine of ten, but about one magnetic run in fifty ended in another state."}, "notes": ["The moments are spins alone, and a site's is that within a sphere whose radius is about 0.4 of its atom's shortest bond.", "A label such as Sc1 counts that element's sites, in the structure's order.", "The values with spin–orbit coupling rest on a further run, with no atom moved and the spins started along c. All the others leave it out.", "The polarisation is averaged over about 0.1 eV."], "caution": "Some of these results are doubtful; see the notes after them.", "structure": {"cell": {"a": 9.89, "b": 4.103, "c": 9.599, "beta": 117.15}, "sites": [["Sc", "4i", 0.0018, 0, 0.3216], ["Sc", "4i", 0.1846, 0, 0.104], ["Pt", "4i", 0.2755, 0, 0.6556], ["Si", "4i", 0.3636, 0, 0.4403], ["Si", "4i", 0.4764, 0, 0.1132]], "relaxed_in": "r²SCAN", "starting_structure": "a calculated one, made by putting other elements into a structure from the Materials Project or the Crystallography Open Database and relaxing it with the learned potential PET-OMat"}, "values": {"magnetic_order": "ferromagnetic", "kind_of_order_is_decided_in_this_method": true, "net_moment_μB_per_formula_unit": 0.52, "magnetisation_T": 0.07, "site_moments_μB": {"Sc1": 0.07, "Sc2": 0.2}, "spin_polarisation_at_fermi_level_percent": 37, "with_spin_orbit": {"sizes_of_spin_moments_μB": {"Sc": {"from": 0.07, "to": 0.2}}, "net_spin_moment_μB_per_formula_unit": 0.52}, "without_it_on_the_same_k_points": {"sizes_of_spin_moments_μB": {"Sc": {"from": 0.07, "to": 0.2}}, "net_spin_moment_μB_per_formula_unit": 0.54}, "list_of_orders": [{"order": "parallel spins", "energy_meV_per_magnetic_atom": 0}, {"order": "spins opposed in all of the Sc2–Sc2 pairs at 7.31 Å", "energy_meV_per_magnetic_atom": 6.0}, {"order": "no moments", "energy_meV_per_magnetic_atom": 20}]}, "ground_state": {"method": "r²SCAN", "program": "dft", "energy_above_hull_meV_per_atom": 33}, "notes_on_the_results": {"notes": ["By their coarse meshes of k-points, the list's energies can be several meV off.", "Another structure of this formula, one from OQMD in space group P4/mbm, lies 31 meV per atom below the crystal.", "DFT often gives a metal weak moments that the real one lacks, so this one's may not be real.", "This is the lowest state found from 13 collinear starts. The list's distances and energies, per magnetic atom, are from rougher runs with fewer k-points, on the structure relaxed from parallel spins. With the full k-points, and relaxed only where that promised a gain, the best other state lies 4.7 meV per magnetic atom higher. The atoms that count as magnetic here are half of the Sc."]}}